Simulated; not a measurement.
{"title": "Co-reactant's ligand exchange, on α-cristobalite SiO₂(101) with 4.9 single silanols per nm²: first Ge(OMe)₄ binds at O–H and loses OMe as MeOH; and in this step NH₃ replaces the grafted group's OMe with NH₂, releasing MeOH", "sort": "co-reactant's ligand exchange", "process": "Steps of this sort occur in a co-reactant's half-cycle of atomic layer deposition. These molecules and this surface are one of many combinations that were calculated for comparison, and need not be a working process.", "equation": "O–Ge(OMe)₃* + NH₃ → O–Ge(NH₂)(OMe)₂* + MeOH", "notation": "A star marks what is bound to the surface. The atoms before a grafted atom count the surface's hydrogens that its ligands have taken, and it may be bonded to more. OMe is methoxo.", "surface": "α-cristobalite SiO₂(101) with 4.9 single silanols per nm², carrying the product of O–H* + Ge(OMe)₄ → O–Ge(OMe)₃* + MeOH. Its Ge atom is bonded to one O of the face's own", "molecules": ["Ge(OMe)₄, tetramethoxygermane", "NH₃, ammonia", "MeOH, methanol"], "series": [{"series": "on α-cristobalite SiO₂(101) with 4.9 single silanols per nm²: first M(OMe)₄ binds at O–H and loses OMe as MeOH; and in this step NH₃ replaces the grafted group's OMe with NH₂, releasing MeOH", "what_changes": "the central atom M", "here": "Ge"}, {"series": "on α-cristobalite SiO₂(101) with 4.9 single silanols per nm²: first GeL₄ binds at O–H and loses L as HL; and in this step NH₃ replaces the grafted group's L with NH₂, releasing HL", "what_changes": "the ligand L", "here": "OMe"}, {"series": "on α-cristobalite SiO₂(101) with 4.9 single silanols per nm²: first Ge(OMe)₄ binds at O–H and loses OMe as MeOH; and in this step HY replaces the grafted group's OMe with Y, releasing MeOH", "what_changes": "the molecule HY", "here": "NH₃"}], "method": {"slab": "The slab was cut from the bulk crystal, with two sheets of tetrahedra. Its lowest layers are held at the bulk's places, and their cut bonds are capped with H. Its top was annealed with the learned potential PET-MAD-S 1.6, and r²SCAN+rVV10 then chose among several forms. The cell has r²SCAN+rVV10's own lattice constants. For this record DFT relaxed all but the 40 held atoms of the slab's 127 (GeSi₃₂C₃H₂₄O₆₇), in a periodic cell of 12.86 by 12.86 Å at 99° (1.63 nm²) that is 25 Å high. Any DFT that went into making the slab beforehand, as for its lattice constants, was done in our DFT code, another plane-wave PAW code.", "dft": "Plane-wave PAW DFT in VASP 6.6.1, with a cutoff of 500 eV, the Γ point alone, Gaussian smearing of 0.01 eV and a dipole correction. Each gas is one molecule in a box, at the same cutoff. The PAW datasets are VASP's C_GW_new, Ge_d, H_GW, N_GW_new, O_GW_new and Si, whose projectors are applied in real space on slabs. Structures were converged on r²SCAN+rVV10's own forces, to 0.03 eV/Å unless a doubt says otherwise, by our optimiser, in which a learned potential only chooses the next point. Each energy is then a single point from a fresh start, with its total moment held at a whole number. Where a closed shell on a slab had orbitals that polarise easily, or a narrow gap, a start with opposed moments was tried too, and a triplet if that won, if the gap was narrow or, in r²SCAN+rVV10, if one atom had filled and empty levels close together. A molecule with a small gap was tried at other total moments. Other methods began from r²SCAN+rVV10's moments, and on a slab kept an open shell's total. The lowest state is given, and that search can miss a lower one. The values in HSE06-D3(BJ), rev-vdW-DF2 and RPBE are such single points on r²SCAN+rVV10's structures, and not those methods' own minima or saddles. RPBE has no dispersion term, so can put a state that dispersion binds, as it does a large adsorbed molecule, far too high. Short launches in RPBE start each run, seed its spins, and print the charges of r²SCAN+rVV10's orbitals, which they then hold still. Their energies and forces, of which VASP can warn, aren't used.", "search": "Paths were searched with the potential PET-MAD (PET-MAD-S 1.6, learned from r²SCAN without spin), with D3(BJ) added. From 7 choices of reacting atoms it relaxed 205 poses with the bonds half made, tried to climb from 32 of them to saddles, and drove the bonds from 20 other starts, and found 46 paths, repeats included. The choices were of these sorts: at the grafted Ge, with the molecule's hydrogen going straight to the OMe; at the grafted Ge, with the molecule's proton passed on by an OH bonded to one Si. A second learned potential made 171 further searches for saddles and relaxed 200 poses of the adsorbed gas. The path that is given began as the second potential's proposal. 8 of the lowest paths were then tried in DFT. The record gives one that runs downhill from the gas if there is one, and otherwise the lowest, preferring those without side reactions. Each saddle has a negative curvature in DFT, and was followed down on both sides. A lower path, or another reaction altogether, may exist. Any barrier between the gas and the path's start wasn't searched for in DFT.", "clusters": "A value “on a cluster” is the slab's in HSE06-D3(BJ), plus the named method's less HSE06-D3(BJ)'s on CH13GeNO5Si, which is cut from each structure around the reacting atoms, with H on its 6 cut bonds. A gas is its own cluster. Those runs are PySCF's, all-electron and scalar-relativistic (X2C), with density fitting and no counterpoise correction. The functionals are in x2c-TZVPPall with added diffuse functions, and the VV10 and rVV10 terms are evaluated on densities that were converged without them. CCSD(T) is on restricted Hartree–Fock orbitals in x2c-TZVPPall, with a frozen core, and without the empty natural orbitals that MP2 and HSE06 hardly fill. MP2 adds those orbitals and the step to x2c-QZVPPall with diffuse functions, without extrapolating. Whatever the cluster leaves out, such as most of a molecule's binding by dispersion, stays the hybrid's. As a test of the cut, the change from r²SCAN+rVV10 to HSE06-D3(BJ) in the barrier differs by 0.00 eV between cluster and slab, or 0% of that value. In six other cases, ωB97M-V's values on a cluster lay a mean 0.07 eV (6%) from its values on the whole slab in our DFT code, mostly binding more, and 0.19 eV (25%) for one adsorption.", "zero_point_terms": "They are harmonic, from the vibrations of 16 atoms at and around the reacting bonds, with all the others held. Each is for r²SCAN+rVV10's own states, and needn't suit a method whose value is between others. DFT's are from central differences of 0.03 Å, which soften the turning of an X–H, so that a free H₂'s or HF's reads up to about 200i cm⁻¹. "}, "known_errors": ["This sort of step missed our check against measurements. Against 4 measured apparent activation energies, of silanes with silica's OH and of water with Al–CH₃, with zero-point terms added, r²SCAN+rVV10 was off by 0.27 eV on average (31% of their mean size), and too low in 2. On the same structures the error was 0.26 eV (30%) in HSE06-D3(BJ), 0.28 eV (33%) in rev-vdW-DF2, 0.48 eV (56%) in RPBE. Of 5 differences over 0.3 eV between those cases, r²SCAN+rVV10 had the right sign in 3, and was off by 0.45 eV (55%) on average. One reference was measured in supercritical CO₂, and one is our slope through two measured rates. No barrier of a metal precursor, or on a nitride, was checked. As a rough test of energies, one molecule's ligand exchanges in r²SCAN+rVV10 released this share of a whole cycle's measured heat, which includes the film's condensation: 72% for Al₂O₃. These checks, and any counts of repeated searches, are from calculations in our DFT code, another code. On our DFT code's structures for 81 cases, VASP's barriers and energies differed from that code's by a mean 0.016 eV in r²SCAN+rVV10 (1.4% of their mean size), by 0.009 eV or less in HSE06-D3(BJ) and RPBE (under 1%), and by 0.031 eV in rev-vdW-DF2 (3%). In the 38 quickest of 64 cases that were repeated whole, r²SCAN+rVV10's values differed by a median 0.013 eV (1%). But three of those searches ended with another path or site, and had values up to fourfold, or 1.5 eV, apart.", "In 97 random steps of this kind, searched with one potential, a second search with twice the tries found a path more than 0.1 eV lower, or one with no barrier, in 16, where barriers averaged 0.9 eV. Three slower ones hadn't ended, and neither search can find a mechanism that wasn't among its routes.", "In our DFT code, a finer k-mesh moved barriers and reaction energies by under 0.01 eV on average (under 1%), and by 0.17 eV at most.", "Energies are electronic ones, extrapolated to no smearing, with no zero-point, thermal or entropy terms and no spin–orbit coupling. They hold for this slab and coverage, and the slab's size wasn't varied for this case."], "doubts": ["Some of these results are doubtful; see the notes after them."], "reacting_bonds": {"site_and_mechanism": "at the grafted Ge, with the molecule's proton passed on by an OH bonded to one Si", "bonds_to_form": ["Ge112–N128", "H129–O97", "H101–O114"], "bonds_to_break": ["N128–H129", "O97–H101", "Ge112–O114"]}, "outcome": "One saddle was found on the path. The path's largest rise is from the adsorbed complex to the products apart.", "values": [{"quantity": "barrier", "definition": "The energy of the saddle less that of the adsorbed complex. The path itself starts 0.45 eV above the latter, and no barrier between those two was calculated.", "eV": {"r²SCAN+rVV10": 0.64, "CCSD(T) on a cluster": 0.99, "HSE06-D3(BJ)": 0.8, "rev-vdW-DF2": 0.68, "RPBE": 1.01, "ωB97M-V on a cluster": 0.88}, "agreement": "The slab's 3 methods with dispersion span 0.16 eV, or 25% of r²SCAN+rVV10's value.", "zero_point_term_to_add_eV": {"r²SCAN+rVV10": -0.03}}, {"quantity": "saddle's energy from the gas", "definition": "The energy of the saddle less that of the reactants apart. It's negative where the saddle lies below the gas's level.", "eV": {"r²SCAN+rVV10": -0.1, "CCSD(T) on a cluster": 0.25, "HSE06-D3(BJ)": 0.06, "rev-vdW-DF2": -0.04, "RPBE": 0.61, "ωB97M-V on a cluster": 0.14}, "agreement": "The slab's 3 methods with dispersion disagree on the sign, and span 0.16 eV. RPBE, without dispersion, has the opposite sign to r²SCAN+rVV10. CCSD(T) on a cluster has the opposite sign to r²SCAN+rVV10. ωB97M-V on a cluster has the opposite sign to r²SCAN+rVV10.", "zero_point_term_to_add_eV": {"r²SCAN+rVV10": 0.07}}, {"quantity": "reverse barrier", "definition": "The energy of the saddle less that of the path's end.", "eV": {"r²SCAN+rVV10": 0.37, "CCSD(T) on a cluster": 0.61, "HSE06-D3(BJ)": 0.54, "rev-vdW-DF2": 0.4, "RPBE": 0.56, "ωB97M-V on a cluster": 0.55}, "agreement": "The slab's 3 methods with dispersion span 0.17 eV, or 46% of r²SCAN+rVV10's value.", "zero_point_term_to_add_eV": {"r²SCAN+rVV10": -0.02}}, {"quantity": "largest rise", "definition": "Each method's own largest rise from one state to a later one, between the reactants and the products, among the states that it calculated. In r²SCAN+rVV10 it's from the adsorbed complex to the products apart.", "eV": {"r²SCAN+rVV10": 1.13, "CCSD(T) on a cluster": 1.15, "HSE06-D3(BJ)": 1.05, "rev-vdW-DF2": 1.09, "RPBE": 1.01, "ωB97M-V on a cluster": 1.11}, "agreement": "The slab's 3 methods with dispersion span 0.08 eV, or 7% of r²SCAN+rVV10's value.", "zero_point_term_to_add_eV": {"r²SCAN+rVV10": -0.07}}, {"quantity": "adsorption energy", "definition": "The energy of the adsorbed complex less that of the reactants apart. It's negative where the gas binds, before it reacts. Only places near the reacting sites were searched.", "eV": {"r²SCAN+rVV10": -0.74, "CCSD(T) on a cluster": -0.74, "HSE06-D3(BJ)": -0.75, "rev-vdW-DF2": -0.72, "RPBE": -0.4, "ωB97M-V on a cluster": -0.74}, "agreement": "The slab's 3 methods with dispersion agree on the sign, and span 0.03 eV, or 4% of r²SCAN+rVV10's value. RPBE, without dispersion, has the same sign as r²SCAN+rVV10.", "zero_point_term_to_add_eV": {"r²SCAN+rVV10": 0.1}}, {"quantity": "reaction energy", "definition": "The energy of the products apart less that of the reactants apart. It's negative where the step releases energy. The surface after was relaxed from this path's end, and may not be in its lowest form.", "eV": {"r²SCAN+rVV10": 0.39, "CCSD(T) on a cluster": 0.41, "HSE06-D3(BJ)": 0.3, "rev-vdW-DF2": 0.37, "RPBE": 0.25, "ωB97M-V on a cluster": 0.37}, "agreement": "The slab's 3 methods with dispersion agree on the sign, and span 0.09 eV, or 23% of r²SCAN+rVV10's value. RPBE, without dispersion, has the same sign as r²SCAN+rVV10.", "zero_point_term_to_add_eV": {"r²SCAN+rVV10": 0.03}}, {"quantity": "reaction energy to the lowest product found", "definition": "The same equation's energy, to the lowest product of a separate search over sites and conformers, which a learned potential proposed and DFT relaxed. No path to that product was calculated. This case's series take this value. Its route or site, before it relaxed: at the grafted Ge, with the molecule's hydrogen going straight to the OMe. In it Ge112 is bonded to O105, O119, O124 and N128; N128 is bonded to H131, H130 and Ge112.", "eV": {"r²SCAN+rVV10": 0.19, "HSE06-D3(BJ)": 0.13, "rev-vdW-DF2": 0.17, "RPBE": 0.02}, "agreement": "The slab's 3 methods with dispersion agree on the sign, and span 0.06 eV, or 32% of r²SCAN+rVV10's value."}, {"quantity": "reaction energy before anything leaves", "definition": "The energy of the path's end less that of the reactants apart.", "eV": {"r²SCAN+rVV10": -0.47, "CCSD(T) on a cluster": -0.36, "HSE06-D3(BJ)": -0.48, "rev-vdW-DF2": -0.43, "RPBE": 0.04, "ωB97M-V on a cluster": -0.41}, "agreement": "The slab's 3 methods with dispersion agree on the sign, and span 0.05 eV, or 11% of r²SCAN+rVV10's value. RPBE, without dispersion, has the opposite sign to r²SCAN+rVV10.", "zero_point_term_to_add_eV": {"r²SCAN+rVV10": 0.09}}, {"quantity": "desorption energy of what leaves", "definition": "The energy of the products apart less that of the path's end. It includes the surface's relaxation afterwards, and no barrier to it was searched for.", "eV": {"r²SCAN+rVV10": 0.86, "CCSD(T) on a cluster": 0.77, "HSE06-D3(BJ)": 0.78, "rev-vdW-DF2": 0.8, "RPBE": 0.21, "ωB97M-V on a cluster": 0.78}, "agreement": "The slab's 3 methods with dispersion agree on the sign, and span 0.08 eV, or 9% of r²SCAN+rVV10's value. RPBE, without dispersion, has the same sign as r²SCAN+rVV10.", "zero_point_term_to_add_eV": {"r²SCAN+rVV10": -0.06}}], "rate_constants": {"about": "log₁₀ of rates in s⁻¹ over one saddle at one site, by harmonic transition-state theory. Each takes its method's energies, and r²SCAN+rVV10's quantum vibrations of the atoms that the zero-point terms cover, with those under 50 cm⁻¹ raised to that. The spread is that of the methods with dispersion. It isn't the whole error, since tunnelling, other paths, anharmonic motion and the other atoms' entropy are left out. None is given where a barrier is too low for the theory, or from a molecule that the method binds by under 3kT. They haven't been checked against measurements, and aren't rates of growth or etching.", "tables": [{"of": "From the gas over the saddle. It's for a free site and an ideal gas at 1 Torr, and holds while adsorbed molecules mostly desorb again. None is given where they would mostly fill the site. The products lie above this saddle, so the whole step can be far slower.", "rates": [{"celsius": 100, "log10_per_second": {"r²SCAN+rVV10": 2.2, "CCSD(T) on a cluster": -2.6, "HSE06-D3(BJ)": 0.1, "rev-vdW-DF2": 1.3, "RPBE": -7.4, "ωB97M-V on a cluster": -1.0}, "spread_in_decades": 4.8}, {"celsius": 200, "log10_per_second": {"r²SCAN+rVV10": 2.0, "CCSD(T) on a cluster": -1.8, "HSE06-D3(BJ)": 0.2, "rev-vdW-DF2": 1.2, "RPBE": -5.6, "ωB97M-V on a cluster": -0.6}, "spread_in_decades": 3.8}, {"celsius": 300, "log10_per_second": {"r²SCAN+rVV10": 1.8, "CCSD(T) on a cluster": -1.3, "HSE06-D3(BJ)": 0.4, "rev-vdW-DF2": 1.2, "RPBE": -4.5, "ωB97M-V on a cluster": -0.3}, "spread_in_decades": 3.1}, {"celsius": 400, "log10_per_second": {"r²SCAN+rVV10": 1.7, "CCSD(T) on a cluster": -1.0, "HSE06-D3(BJ)": 0.5, "rev-vdW-DF2": 1.2, "RPBE": -3.6, "ωB97M-V on a cluster": -0.1}, "spread_in_decades": 2.7}]}, {"of": "From the adsorbed complex over the saddle. The molecule can desorb instead, so this doesn't rank gases by how readily they react. The products lie above this saddle, so the whole step can be far slower.", "rates": [{"celsius": 100, "log10_per_second": {"r²SCAN+rVV10": 3.4, "CCSD(T) on a cluster": -1.4, "HSE06-D3(BJ)": 1.2, "rev-vdW-DF2": 2.8, "RPBE": -1.6, "ωB97M-V on a cluster": 0.1}, "spread_in_decades": 4.8}, {"celsius": 200, "log10_per_second": {"r²SCAN+rVV10": 5.0, "CCSD(T) on a cluster": 1.2, "HSE06-D3(BJ)": 3.2, "rev-vdW-DF2": 4.5, "RPBE": 1.0, "ωB97M-V on a cluster": 2.4}, "spread_in_decades": 3.8}, {"celsius": 300, "log10_per_second": {"r²SCAN+rVV10": 6.0, "CCSD(T) on a cluster": 2.9, "HSE06-D3(BJ)": 4.5, "rev-vdW-DF2": 5.6, "RPBE": 2.7, "ωB97M-V on a cluster": 3.9}, "spread_in_decades": 3.1}, {"celsius": 400, "log10_per_second": {"r²SCAN+rVV10": 6.7, "CCSD(T) on a cluster": 4.0, "HSE06-D3(BJ)": 5.4, "rev-vdW-DF2": 6.3, "RPBE": 3.9, "ωB97M-V on a cluster": 4.9}, "spread_in_decades": 2.7}]}, {"of": "Backwards from the path's end over the saddle. The molecule can desorb instead, so this doesn't rank gases by how readily they react.", "rates": [{"celsius": 100, "log10_per_second": {"r²SCAN+rVV10": 7.1, "CCSD(T) on a cluster": 3.8, "HSE06-D3(BJ)": 4.9, "rev-vdW-DF2": 6.8, "RPBE": 4.5, "ωB97M-V on a cluster": 4.7}, "spread_in_decades": 3.3}, {"celsius": 200, "log10_per_second": {"r²SCAN+rVV10": 8.0, "CCSD(T) on a cluster": 5.4, "HSE06-D3(BJ)": 6.3, "rev-vdW-DF2": 7.8, "RPBE": 6.0, "ωB97M-V on a cluster": 6.2}, "spread_in_decades": 2.6}, {"celsius": 300, "log10_per_second": {"r²SCAN+rVV10": 8.6, "CCSD(T) on a cluster": 6.5, "HSE06-D3(BJ)": 7.2, "rev-vdW-DF2": 8.4, "RPBE": 6.9, "ωB97M-V on a cluster": 7.1}, "spread_in_decades": 2.1}, {"celsius": 400, "log10_per_second": {"r²SCAN+rVV10": 9.0, "CCSD(T) on a cluster": 7.2, "HSE06-D3(BJ)": 7.8, "rev-vdW-DF2": 8.8, "RPBE": null, "ωB97M-V on a cluster": 7.7}, "spread_in_decades": 1.8}]}]}, "notes": ["HSE06-D3(BJ)'s exact exchange is on VASP's coarser grid (PRECFOCK = Fast). "], "states": {"about": "All of these are r²SCAN+rVV10's, unless a key names another method. An atom's number is its place in the cell, and a bonded neighbour is any atom within about 1.3 times the sum of the covalent radii, which at a saddle can be a mere contact. Energies count from the surface before the step, with any arriving gas far away. An imaginary wavenumber is from DFT's curvature along a direction that the optimiser's model gave, so its size is roughly a lower limit. Stiff vibrations are the harmonic ones above 1300 cm⁻¹, of the atoms around the reacting bonds alone. A slab's gap and edges are those of the whole thin slab at its k-points, surface states and underside included, so they aren't the material's own. Where a molecule has no bound empty level, its LUMO is a state of its box. The dipole is the whole cell's, and is positive where its positive end is on top. Bader's charges are from VASP's smooth valence density, in basins that critic2 found, and in tests lay up to 0.23 e from those of our DFT code (about 6% of Si's, and 10% of H's). ", "in_order": [{"state": "the surface before the step", "is": "a minimum", "lengths_Å": {"H101–O114": 4.71, "O97–H101": 0.97, "Ge112–O114": 1.76}, "stiff_vibrations_per_cm": [1466, 1491, 1499, 3016, 3101, 3121, 3716], "bonded_neighbours_Å": {"O97": "H101 0.97, Si73 1.62", "H101": "O97 0.97", "Ge112": "O119 1.75, O105 1.75, O114 1.76, O124 1.76", "O114": "C113 1.45, Ge112 1.76"}, "bader_charges_e": {"O97": -1.49, "H101": 0.69, "Ge112": 2.46, "O114": -1.17}, "gap_eV": {"r²SCAN+rVV10": 5.94, "HSE06-D3(BJ)": 7.11}, "band_edges_from_the_vacuum_eV": {"r²SCAN+rVV10": {"highest_filled": -7.39, "lowest_empty": -1.45}, "HSE06-D3(BJ)": {"highest_filled": -8.27, "lowest_empty": -1.16}}, "dipole_e_Å": 0.26}, {"state": "the arriving gas", "is": "a molecule of NH₃", "lengths_Å": {"N128–H129": 1.01}, "stiff_vibrations_per_cm": [1663, 1665, 3449, 3570, 3574], "bonded_neighbours_Å": {"N128": "H130 1.01, H129 1.01, H131 1.01", "H129": "N128 1.01"}, "bader_charges_e": {"N128": -1.23, "H129": 0.41}, "homo_lumo_gap_eV": {"r²SCAN+rVV10": 6.21, "HSE06-D3(BJ)": 6.75}}, {"state": "the adsorbed complex", "is": "a minimum off the path, the lowest that was found with the gas whole, which may lie at another site", "energy_eV": -0.74, "lengths_Å": {"N128–H129": 1.02, "N128–H104": 1.6, "H129–O98": 2.19}, "bonded_neighbours_Å": {"O98": "H102 0.98, Si74 1.62", "H104": "O100 1.03", "N128": "H131 1.01, H130 1.02, H129 1.02", "H129": "N128 1.02"}, "bader_charges_e": {"O98": -1.51, "H104": 0.66, "N128": -1.32, "H129": 0.48, "sum over the atoms from the gas": 0.09}, "gap_eV": {"r²SCAN+rVV10": 5.66, "HSE06-D3(BJ)": 6.79}, "dipole_e_Å": 0.54}, {"state": "the path's start", "is": "a minimum", "energy_eV": -0.29, "lengths_Å": {"Ge112–N128": 2.06, "H129–O97": 1.87, "H101–O114": 1.65, "N128–H129": 1.03, "O97–H101": 1.0, "Ge112–O114": 1.91}}, {"state": "the saddle", "is": "a saddle", "energy_eV": -0.1, "lengths_Å": {"Ge112–N128": 1.96, "H129–O97": 1.49, "H101–O114": 1.09, "N128–H129": 1.09, "O97–H101": 1.35, "Ge112–O114": 2.13}, "angles_deg": {"H129–N128–Ge112": 109, "O114–Ge112–N128": 83, "N128–H129–O97": 162, "H101–O97–H129": 80, "O97–H101–O114": 163, "Ge112–O114–H101": 104}, "bonded_neighbours_Å": {"O97": "Si73 1.58", "H101": "O114 1.09", "Ge112": "O105 1.75, O124 1.76, O119 1.79, O114 2.13, N128 1.96", "O114": "H101 1.09, C113 1.44, Ge112 2.13", "N128": "H131 1.02, H130 1.02, H129 1.09, Ge112 1.96", "H129": "N128 1.09"}, "bader_charges_e": {"O97": -1.52, "H101": 0.66, "Ge112": 2.45, "O114": -1.21, "N128": -1.4, "H129": 0.59}, "gap_eV": {"r²SCAN+rVV10": 5.33, "HSE06-D3(BJ)": 6.32}, "dipole_e_Å": 0.61}, {"state": "the path's end", "is": "a minimum", "energy_eV": -0.47, "lengths_Å": {"Ge112–N128": 1.84, "H129–O97": 1.01, "H101–O114": 0.98, "N128–H129": 1.67, "O97–H101": 1.83, "Ge112–O114": 3.44}, "bonded_neighbours_Å": {"O97": "H129 1.01, Si73 1.61", "H101": "O114 0.98", "Ge112": "O124 1.74, O119 1.75, O105 1.76, N128 1.84", "O114": "H101 0.98, C113 1.43", "N128": "H131 1.02, H130 1.02, Ge112 1.84", "H129": "O97 1.01"}, "bader_charges_e": {"O97": -1.53, "H101": 0.65, "Ge112": 2.4, "O114": -1.2, "N128": -1.43, "H129": 0.69}, "gap_eV": {"r²SCAN+rVV10": 5.5, "HSE06-D3(BJ)": 6.54}, "dipole_e_Å": 0.15}, {"state": "the surface after the step", "is": "a minimum", "lengths_Å": {"Ge112–N128": 1.82, "H129–O97": 0.99, "N128–H129": 1.74}, "stiff_vibrations_per_cm": [1579, 3124, 3406, 3533], "bonded_neighbours_Å": {"O97": "H129 0.99, Si73 1.60", "Ge112": "O124 1.75, O119 1.75, O105 1.77, N128 1.82", "N128": "H131 1.02, H130 1.02, Ge112 1.82", "H129": "O97 0.99"}, "bader_charges_e": {"O97": -1.53, "Ge112": 2.39, "N128": -1.43, "H129": 0.69}, "gap_eV": {"r²SCAN+rVV10": 5.62, "HSE06-D3(BJ)": 6.68}, "band_edges_from_the_vacuum_eV": {"r²SCAN+rVV10": {"highest_filled": -7.03, "lowest_empty": -1.41}, "HSE06-D3(BJ)": {"highest_filled": -7.92, "lowest_empty": -1.23}}, "dipole_e_Å": 0.17}, {"state": "the leaving gas", "is": "a molecule of CH₄O", "lengths_Å": {"H101–O114": 0.96}, "stiff_vibrations_per_cm": [1366, 1465, 1486, 1499, 2980, 3035, 3110, 3796], "bonded_neighbours_Å": {"H101": "O114 0.96", "O114": "H101 0.96, C113 1.42"}, "bader_charges_e": {"H101": 0.6, "O114": -1.16}, "homo_lumo_gap_eV": {"r²SCAN+rVV10": 6.39, "HSE06-D3(BJ)": 7.05}}]}, "structures": {"about": "Positions in Å of the reacting groups and the atoms that hold them, with the vacuum along +z. The slab is periodic in its plane, so two bonded atoms may be printed a cell apart. The minima and saddles are r²SCAN+rVV10's.", "the path's start": "Si73 4.84 7.41 12.35; O97 4.80 7.94 13.87; H101 4.22 8.70 14.16; O105 4.94 11.62 14.21; Ge112 5.01 10.90 15.82; C113 2.87 8.97 16.14; O114 3.58 9.79 15.21; H115 2.30 9.58 16.84; H116 2.19 8.33 15.57; H117 3.55 8.32 16.71; O119 6.47 11.78 16.42; O124 3.99 11.36 17.19; N128 6.14 9.18 15.92; H129 5.69 8.38 15.47; H130 7.04 9.30 15.43; H131 6.35 8.99 16.89", "the saddle": "Si73 4.84 7.44 12.39; O97 4.77 8.07 13.85; H101 4.00 8.99 14.46; O105 4.89 11.60 14.21; Ge112 5.25 10.88 15.76; C113 2.85 8.89 16.14; O114 3.58 9.69 15.19; H115 2.31 9.56 16.81; H116 2.16 8.25 15.58; H117 3.52 8.26 16.72; O119 6.68 11.82 16.28; O124 4.25 11.16 17.17; N128 6.20 9.17 15.65; H129 5.73 8.56 14.88; H130 7.19 9.26 15.41; H131 6.14 8.69 16.55", "the path's end": "Si73 4.84 7.42 12.42; O97 4.67 8.04 13.90; H101 3.36 9.07 14.65; O105 4.93 11.58 14.24; Ge112 5.83 11.14 15.70; C113 1.95 8.62 15.93; O114 2.80 9.57 15.29; H115 1.40 9.16 16.71; H116 1.23 8.18 15.23; H117 2.53 7.82 16.39; O119 7.23 12.18 15.88; O124 4.79 11.39 17.07; N128 6.22 9.35 15.62; H129 5.36 8.50 14.47; H130 7.19 9.14 15.38; H131 6.01 8.93 16.52"}, "notes_on_the_results": {"doubts": ["The path's start lies 0.45 eV above the adsorbed complex. No path up to it was converged, so a higher saddle may lie there. Or a much easier way may start from that complex."]}, "run_times": ["search for the lowest product with the learned potential PET-MAD and D3(BJ), 2 runs (131 to 133 atoms): 517 to 866 s each on 16 vCPUs (AMD EPYC).", "first guesses at the step's saddles with the learned potential PET-MAD and D3(BJ), 2 runs (131 to 133 atoms): 660 to 837 s each on 16 vCPUs (AMD EPYC).", "relaxations with a learned potential, and not DFT, 3 runs (125 to 131 atoms): 38 to 61 s each on one shared H100.", "checks of the proposed structures with the learned potential PET-MAD and D3(BJ), 3 runs (131 to 133 atoms): 51 to 1,616 s each on 8 vCPUs (Intel Xeon).", "search for the step's paths with the learned potential PET-MAD and D3(BJ) (131 atoms): 5,286 s on 16 vCPUs (Intel Xeon).", "searches for saddles and their ends with a learned potential, and not DFT, 3 runs (131 atoms): 31 to 92 s each on one shared H100.", "single points of a molecule or a capped cluster in HSE06-D3(BJ), ωB97M-V, r²SCAN+rVV10, in a triple-zeta basis, in PySCF, 7 runs (4 to 22 atoms): 7 to 217 s each on 8 vCPUs (AMD EPYC, Intel Xeon).", "CCSD(T) of a molecule or a capped cluster in a triple-zeta basis, with MP2 in a quadruple-zeta one, in PySCF, 5 runs (16 to 22 atoms): 351 to 1,645 s each on 16 vCPUs (AMD EPYC, Intel Xeon).", "CCSD(T) of a molecule or a capped cluster in a triple-zeta basis, with MP2 in a quadruple-zeta one, in PySCF, 2 runs (4 to 6 atoms): 7 to 17 s each on 8 vCPUs (AMD EPYC, Intel Xeon)."]}